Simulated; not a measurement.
{"material": "amorphous Y₀.₇Si₀.₃O₁.₆₅ on GaN", "family": "amorphous insulators on GaN and silicon carbide", "design": {"channel": "GaN", "host": "Y", "guest": "Si", "share": 0.3, "nitrogen": 0}, "what": "one periodic stack of amorphous Y₀.₇Si₀.₃O₁.₆₅ and GaN(0001), with two interfaces", "formula": "Ga120Y28H18N120O75Si12", "method": "Quenched from the melt with the learned potential PET-MAD, and partly relaxed in r²SCAN with the channel's inner planes held. The barriers use this stack's line-up, HSE06 edges for the channel, and dielectric-dependent PBE0 edges for the vibrating glass. The channel is two mirrored halves, whose backs are capped with hydrogen and face each other across a gap.", "check_against_measurements": {"summary": "Barriers for holes were compared with 18 photoemission values from three groups, mostly of simple oxides on GaN. A change of insulator within one group's values was 0.63 eV off, against 1.03 eV for predicting no change, but among the metal oxides alone it was hardly better than predicting no change. Barriers for electrons failed the same check (1.6 eV off, no better than no change), and oxynitrides, the interface's own dipole and the other properties are unchecked.", "properties": {"barrier for holes": {"bar": "missed, with an error in a change of 0.63 eV, where 0.5 was allowed and predicting no change gives 1.03", "least_change_taken_as_resolved": "0.65 eV"}}, "failed": {"barrier for electrons": "an error in a change of 1.63 eV, against a bar of 0.50 and 1.60 for predicting no change"}}, "known_limit": "Against 12 measured cases on GaN and SiC, ten of this method's conduction edges were within about 0.8 eV, as often high as low. MgO's was about 3 eV too low, and that of an oxide of Al and Ti 1.5 eV too high. So a change in the barrier for electrons between insulators was no better than predicting none.", "caveats": ["By our own rule, a cell is partly crystallised if its cations' strongest Bragg peak is over half a perfect crystal's. Glassy ones have 0.15 to 0.4 of it, and some lie between.", "The hybrid's gaps of these glasses can miss those of real films by about 2 eV either way. Silica's is 9.9 eV against a measured 8.9 (Afanas'ev and Stesmans, 2000), and MgO's barriers on GaN are 2.3 eV for holes and 0.1 for electrons, against a measured 1.2 and 2.8 (Supardan and colleagues, 2019)."], "quench_ps": 13.8, "partly_crystallised": false, "strongest_bragg_peak_of_the_cations": 0.227, "barriers_ev": {"electrons": 2.579, "holes": 0.819}, "r2scan_gap_at_one_k_point_ev": 2.251, "largest_force_left_ev_angstrom": 0.081, "structure_from_learned_potential": {"lattice_angstrom": [[9.567, 5.524, 0.0], [-9.567, 5.524, 0.0], [0.0, 0.0, 46.38]], "sites_fractional": [["Ga", 0.0035, 0.5046, 0.608], ["Ga", 0.1745, 0.8392, 0.605], ["Ga", 0.9994, 0.0005, 0.6027], ["Ga", 0.1678, 0.333, 0.5983], ["Ga", 0.34, 0.6713, 0.6051], ["Ga", 0.3354, 0.1765, 0.6061], ["Ga", 0.5052, 0.5028, 0.6032], ["Ga", 0.67, 0.8381, 0.6034], ["Ga", 0.5003, 0.0078, 0.6068], ["Ga", 0.6689, 0.3396, 0.6074], ["Ga", 0.8364, 0.6699, 0.6078], ["Ga", 0.8311, 0.1682, 0.6037], ["N", 0.1716, 0.6692, 0.5926], ["N", 0.3349, 0.0085, 0.5915], ["N", 0.1658, 0.167, 0.5894], ["N", 0.3352, 0.5021, 0.591], ["N", 0.5014, 0.8401, 0.5914], ["N", 0.5049, 0.3377, 0.5909], ["N", 0.6725, 0.6719, 0.5905], ["N", 0.8333, 0.0034, 0.5898], ["N", 0.6653, 0.1717, 0.5917], ["N", 0.8383, 0.5039, 0.5925], ["N", 0.0044, 0.8332, 0.5915], ["N", 0.0017, 0.3374, 0.5915], ["Ga", 0.1667, 0.6666, 0.5497], ["Ga", 0.3336, 0.0012, 0.5494], ["Ga", 0.167, 0.1653, 0.5477], ["Ga", 0.335, 0.5016, 0.5481], ["Ga", 0.5004, 0.8352, 0.5492], ["Ga", 0.5013, 0.3332, 0.5491], ["Ga", 0.6688, 0.6677, 0.5489], ["Ga", 0.8331, 0.0002, 0.5483], ["Ga", 0.6654, 0.1674, 0.5495], ["Ga", 0.8336, 0.5006, 0.5502], ["Ga", 1.0, 0.8318, 0.5493], ["Ga", 0.9987, 0.3343, 0.5486], ["N", 0.0, 0.5, 0.5352], ["N", 0.1667, 0.8333, 0.5352], ["N", 0.0, 0.0, 0.5352], ["N", 0.1667, 0.3333, 0.5352], ["N", 0.3333, 0.6667, 0.5352], ["N", 0.3333, 0.1667, 0.5352], ["N", 0.5, 0.5, 0.5352], ["N", 0.6667, 0.8333, 0.5352], ["N", 0.5, 0.0, 0.5352], ["N", 0.6667, 0.3333, 0.5352], ["N", 0.8333, 0.6667, 0.5352], ["N", 0.8333, 0.1667, 0.5352], ["Ga", 0.0, 0.5, 0.493], ["Ga", 0.1667, 0.8333, 0.493], ["Ga", 0.0, 0.0, 0.493], ["Ga", 0.1667, 0.3333, 0.493], ["Ga", 0.3333, 0.6667, 0.493], ["Ga", 0.3333, 0.1667, 0.493], ["Ga", 0.5, 0.5, 0.493], ["Ga", 0.6667, 0.8333, 0.493], ["Ga", 0.5, 0.0, 0.493], ["Ga", 0.6667, 0.3333, 0.493], ["Ga", 0.8333, 0.6667, 0.493], ["Ga", 0.8333, 0.1667, 0.493], ["N", 0.1667, 0.6667, 0.4792], ["N", 0.3333, 1.0, 0.4792], ["N", 0.1667, 0.1667, 0.4792], ["N", 0.3333, 0.5, 0.4792], ["N", 0.5, 0.8333, 0.4792], ["N", 0.5, 0.3333, 0.4792], ["N", 0.6667, 0.6667, 0.4792], ["N", 0.8333, 1.0, 0.4792], ["N", 0.6667, 0.1667, 0.4792], ["N", 0.8333, 0.5, 0.4792], ["N", 0.0, 0.8333, 0.4792], ["N", 1.0, 0.3333, 0.4792], ["Ga", 0.1667, 0.6667, 0.437], ["Ga", 0.3333, 1.0, 0.437], ["Ga", 0.1667, 0.1667, 0.437], ["Ga", 0.3333, 0.5, 0.437], ["Ga", 0.5, 0.8333, 0.437], ["Ga", 0.5, 0.3333, 0.437], ["Ga", 0.6667, 0.6667, 0.437], ["Ga", 0.8333, 1.0, 0.437], ["Ga", 0.6667, 0.1667, 0.437], ["Ga", 0.8333, 0.5, 0.437], ["Ga", 0.0, 0.8333, 0.437], ["Ga", 1.0, 0.3333, 0.437], ["N", 0.0, 0.5, 0.4232], ["N", 0.1667, 0.8333, 0.4232], ["N", 0.0, 0.0, 0.4232], ["N", 0.1667, 0.3333, 0.4232], ["N", 0.3333, 0.6667, 0.4232], ["N", 0.3333, 0.1667, 0.4232], ["N", 0.5, 0.5, 0.4232], ["N", 0.6667, 0.8333, 0.4232], ["N", 0.5, 0.0, 0.4232], ["N", 0.6667, 0.3333, 0.4232], ["N", 0.8333, 0.6667, 0.4232], ["N", 0.8333, 0.1667, 0.4232], ["Ga", 0.0, 0.5, 0.381], ["Ga", 0.1667, 0.8333, 0.381], ["Ga", 0.0, 0.0, 0.381], ["Ga", 0.1667, 0.3333, 0.381], ["Ga", 0.3333, 0.6667, 0.381], ["Ga", 0.3333, 0.1667, 0.381], ["Ga", 0.5, 0.5, 0.381], ["Ga", 0.6667, 0.8333, 0.381], ["Ga", 0.5, 0.0, 0.381], ["Ga", 0.6667, 0.3333, 0.381], ["Ga", 0.8333, 0.6667, 0.381], ["Ga", 0.8333, 0.1667, 0.381], ["N", 0.1667, 0.6667, 0.3672], ["N", 0.3333, 1.0, 0.3672], ["N", 0.1667, 0.1667, 0.3672], ["N", 0.3333, 0.5, 0.3672], ["N", 0.5, 0.8333, 0.3672], ["N", 0.5, 0.3333, 0.3672], ["N", 0.6667, 0.6667, 0.3672], ["N", 0.8333, 1.0, 0.3672], ["N", 0.6667, 0.1667, 0.3672], ["N", 0.8333, 0.5, 0.3672], ["N", 0.0, 0.8333, 0.3672], ["N", 1.0, 0.3333, 0.3672], ["H", 0.3333, 1.0, 0.3452], ["H", 0.1667, 0.1667, 0.3452], ["H", 0.3333, 0.5, 0.3452], ["H", 0.5, 0.8333, 0.3452], ["H", 0.6667, 0.6667, 0.3452], ["H", 0.6667, 0.1667, 0.3452], ["H", 0.8333, 0.5, 0.3452], ["H", 0.0, 0.8333, 0.3452], ["H", 1.0, 0.3333, 0.3452], ["Ga", 0.9993, 0.496, 0.9992], ["Ga", 0.1667, 0.827, 0.0016], ["Ga", 0.0026, 0.9982, 0.9994], ["Ga", 0.1669, 0.3331, 0.0072], ["Ga", 0.3347, 0.6717, 0.9962], ["Ga", 0.3341, 0.1645, 0.003], ["Ga", 0.5007, 0.4962, 0.0009], ["Ga", 0.6657, 0.8339, 0.9964], ["Ga", 0.4971, 0.0002, 0.9963], ["Ga", 0.6645, 0.3295, 0.0005], ["Ga", 0.8347, 0.667, 0.0072], ["Ga", 0.8346, 0.1601, 0.9982], ["N", 0.166, 0.6592, 0.0142], ["N", 0.3322, 0.9972, 0.0145], ["N", 0.167, 0.1661, 0.0149], ["N", 0.3357, 0.5026, 0.0125], ["N", 0.5012, 0.8344, 0.0123], ["N", 0.5013, 0.3325, 0.0155], ["N", 0.6657, 0.6666, 0.013], ["N", 0.8336, 0.9942, 0.0131], ["N", 0.6685, 0.165, 0.0126], ["N", 0.8318, 0.4975, 0.0137], ["N", 0.0007, 0.8326, 0.0151], ["N", 0.9979, 0.3292, 0.0142], ["Ga", 0.1673, 0.6653, 0.0557], ["Ga", 0.3344, 0.9991, 0.0561], ["Ga", 0.1664, 0.1652, 0.0572], ["Ga", 0.335, 0.503, 0.0561], ["Ga", 0.5003, 0.8342, 0.0544], ["Ga", 0.5007, 0.3333, 0.0568], ["Ga", 0.6654, 0.668, 0.0563], ["Ga", 0.8327, 0.9989, 0.0551], ["Ga", 0.6662, 0.165, 0.055], ["Ga", 0.8332, 0.4981, 0.0566], ["Ga", 0.0018, 0.8349, 0.0571], ["Ga", 0.9976, 0.3324, 0.0566], ["N", 0.0, 0.5, 0.0698], ["N", 0.1667, 0.8333, 0.0698], ["N", 0.0, 0.0, 0.0698], ["N", 0.1667, 0.3333, 0.0698], ["N", 0.3333, 0.6667, 0.0698], ["N", 0.3333, 0.1667, 0.0698], ["N", 0.5, 0.5, 0.0698], ["N", 0.6667, 0.8333, 0.0698], ["N", 0.5, 0.0, 0.0698], ["N", 0.6667, 0.3333, 0.0698], ["N", 0.8333, 0.6667, 0.0698], ["N", 0.8333, 0.1667, 0.0698], ["Ga", 0.0, 0.5, 0.112], ["Ga", 0.1667, 0.8333, 0.112], ["Ga", 0.0, 0.0, 0.112], ["Ga", 0.1667, 0.3333, 0.112], ["Ga", 0.3333, 0.6667, 0.112], ["Ga", 0.3333, 0.1667, 0.112], ["Ga", 0.5, 0.5, 0.112], ["Ga", 0.6667, 0.8333, 0.112], ["Ga", 0.5, 0.0, 0.112], ["Ga", 0.6667, 0.3333, 0.112], ["Ga", 0.8333, 0.6667, 0.112], ["Ga", 0.8333, 0.1667, 0.112], ["N", 0.1667, 0.6667, 0.1258], ["N", 0.3333, 1.0, 0.1258], ["N", 0.1667, 0.1667, 0.1258], ["N", 0.3333, 0.5, 0.1258], ["N", 0.5, 0.8333, 0.1258], ["N", 0.5, 0.3333, 0.1258], ["N", 0.6667, 0.6667, 0.1258], ["N", 0.8333, 1.0, 0.1258], ["N", 0.6667, 0.1667, 0.1258], ["N", 0.8333, 0.5, 0.1258], ["N", 0.0, 0.8333, 0.1258], ["N", 1.0, 0.3333, 0.1258], ["Ga", 0.1667, 0.6667, 0.168], ["Ga", 0.3333, 1.0, 0.168], ["Ga", 0.1667, 0.1667, 0.168], ["Ga", 0.3333, 0.5, 0.168], ["Ga", 0.5, 0.8333, 0.168], ["Ga", 0.5, 0.3333, 0.168], ["Ga", 0.6667, 0.6667, 0.168], ["Ga", 0.8333, 1.0, 0.168], ["Ga", 0.6667, 0.1667, 0.168], ["Ga", 0.8333, 0.5, 0.168], ["Ga", 0.0, 0.8333, 0.168], ["Ga", 1.0, 0.3333, 0.168], ["N", 0.0, 0.5, 0.1818], ["N", 0.1667, 0.8333, 0.1818], ["N", 0.0, 0.0, 0.1818], ["N", 0.1667, 0.3333, 0.1818], ["N", 0.3333, 0.6667, 0.1818], ["N", 0.3333, 0.1667, 0.1818], ["N", 0.5, 0.5, 0.1818], ["N", 0.6667, 0.8333, 0.1818], ["N", 0.5, 0.0, 0.1818], ["N", 0.6667, 0.3333, 0.1818], ["N", 0.8333, 0.6667, 0.1818], ["N", 0.8333, 0.1667, 0.1818], ["Ga", 0.0, 0.5, 0.224], ["Ga", 0.1667, 0.8333, 0.224], ["Ga", 0.0, 0.0, 0.224], ["Ga", 0.1667, 0.3333, 0.224], ["Ga", 0.3333, 0.6667, 0.224], ["Ga", 0.3333, 0.1667, 0.224], ["Ga", 0.5, 0.5, 0.224], ["Ga", 0.6667, 0.8333, 0.224], ["Ga", 0.5, 0.0, 0.224], ["Ga", 0.6667, 0.3333, 0.224], ["Ga", 0.8333, 0.6667, 0.224], ["Ga", 0.8333, 0.1667, 0.224], ["N", 0.1667, 0.6667, 0.2378], ["N", 0.3333, 1.0, 0.2378], ["N", 0.1667, 0.1667, 0.2378], ["N", 0.3333, 0.5, 0.2378], ["N", 0.5, 0.8333, 0.2378], ["N", 0.5, 0.3333, 0.2378], ["N", 0.6667, 0.6667, 0.2378], ["N", 0.8333, 1.0, 0.2378], ["N", 0.6667, 0.1667, 0.2378], ["N", 0.8333, 0.5, 0.2378], ["N", 0.0, 0.8333, 0.2378], ["N", 1.0, 0.3333, 0.2378], ["H", 0.3333, 1.0, 0.2598], ["H", 0.1667, 0.1667, 0.2598], ["H", 0.3333, 0.5, 0.2598], ["H", 0.5, 0.8333, 0.2598], ["H", 0.6667, 0.6667, 0.2598], ["H", 0.6667, 0.1667, 0.2598], ["H", 0.8333, 0.5, 0.2598], ["H", 0.0, 0.8333, 0.2598], ["H", 1.0, 0.3333, 0.2598], ["O", 0.9431, 0.6352, 0.8109], ["Y", 0.8653, 0.3747, 0.7455], ["Y", 0.0218, 0.8574, 0.6702], ["O", 0.9513, 0.2737, 0.9002], ["O", 0.2419, 0.8951, 0.8249], ["Y", 0.5119, 0.3601, 0.7565], ["O", 0.7982, 0.1359, 0.755], ["O", 0.4002, 0.8623, 0.8663], ["O", 0.3368, 0.32, 0.7846], ["O", 0.7832, 0.7154, 0.8468], ["Y", 0.2846, 0.2388, 0.6846], ["O", 0.2537, 0.5759, 0.8179], ["Y", 0.1994, 0.0945, 0.7969], ["O", 0.8035, 0.8841, 0.762], ["O", 0.3525, 0.1854, 0.9634], ["O", 0.5244, 0.5458, 0.6419], ["O", 0.685, 0.3213, 0.7754], ["O", 0.5539, 0.6624, 0.6886], ["Y", 0.6086, 0.626, 0.9229], ["O", 0.9415, 0.3873, 0.8531], ["O", 0.2958, 0.0345, 0.6876], ["O", 0.2959, 0.0332, 0.8782], ["O", 0.0754, 0.7302, 0.7006], ["O", 0.0942, 0.9452, 0.7565], ["O", 0.4809, 0.1103, 0.839], ["Y", 0.2727, 0.9403, 0.7339], ["O", 0.6989, 0.196, 0.7108], ["Y", 0.6562, 0.5129, 0.6763], ["O", 0.1499, 0.807, 0.9634], ["Y", 0.1936, 0.6223, 0.6782], ["Si", 0.6425, 0.5614, 0.8517], ["Y", 0.1515, 0.6801, 0.801], ["Si", 0.6876, 0.0641, 0.7279], ["O", 0.6678, 0.5838, 0.7598], ["O", 0.5276, 0.9666, 0.7414], ["O", 0.199, 0.1533, 0.8446], ["O", 0.4842, 0.366, 0.708], ["O", 0.9505, 0.9117, 0.8098], ["Si", 0.1571, 0.0555, 0.8721], ["O", 0.3234, 0.2312, 0.6417], ["O", 0.8255, 0.9801, 0.847], ["O", 0.6625, 0.8216, 0.9567], ["Y", 0.3673, 0.6449, 0.8605], ["O", 0.4659, 0.3168, 0.9159], ["Si", 0.1, 0.3527, 0.7071], ["Y", 0.189, 0.3942, 0.7838], ["O", 0.4542, 0.6896, 0.7533], ["O", 0.509, 0.4695, 0.9615], ["O", 0.1497, 0.3018, 0.7353], ["O", 0.12, 0.7936, 0.9087], ["Y", 0.9824, 0.0628, 0.7393], ["O", 0.6529, 0.4335, 0.8364], ["O", 0.9867, 0.9942, 0.6413], ["Y", 0.1393, 0.6381, 0.934], ["Y", 0.8787, 0.7361, 0.7773], ["Y", 0.5237, 0.8733, 0.9289], ["O", 0.9738, 0.4702, 0.9608], ["O", 0.375, 0.6711, 0.6454], ["Y", 0.1977, 0.9826, 0.9355], ["O", 0.937, 0.5004, 0.9042], ["O", 0.9469, 0.6189, 0.749], ["O", 0.6798, 0.3638, 0.6469], ["Si", 0.4571, 0.8263, 0.7644], ["O", 0.0047, 0.4382, 0.7831], ["O", 0.9492, 0.2244, 0.6966], ["O", 0.8371, 0.7211, 0.707], ["O", 0.1099, 0.0793, 0.9037], ["O", 0.0419, 0.1653, 0.7862], ["O", 0.6679, 0.5319, 0.8857], ["O", 0.3862, 0.1106, 0.7662], ["O", 0.3332, 0.6795, 0.9572], ["Y", 0.8025, 0.289, 0.9326], ["O", 0.6385, 0.3264, 0.9599], ["Si", 0.3451, 0.9441, 0.6672], ["O", 0.0364, 0.0033, 0.9613], ["O", 0.4853, 0.0056, 0.9576], ["Si", 0.4905, 0.3187, 0.9494], ["Si", 0.3508, 0.9621, 0.8515], ["O", 0.7173, 0.0095, 0.9066], ["Y", 0.8873, 0.0017, 0.9286], ["O", 0.0656, 0.4766, 0.7144], ["Si", 0.9224, 0.6398, 0.7156], ["Y", 0.645, 0.7295, 0.7321], ["Y", 0.5281, 0.2776, 0.8738], ["Si", 0.892, 0.8816, 0.8418], ["O", 0.5011, 0.5614, 0.8474], ["O", 0.8204, 0.4815, 0.7031], ["O", 0.7478, 0.1686, 0.8191], ["Y", 0.7746, 0.1397, 0.8672], ["O", 0.6705, 0.2321, 0.8922], ["O", 0.2978, 0.8012, 0.7656], ["O", 0.5517, 0.9032, 0.7928], ["O", 0.7298, 0.9602, 0.7113], ["O", 0.2006, 0.8449, 0.6461], ["Y", 0.8317, 0.4085, 0.8153], ["Si", 0.0107, 0.4272, 0.8847], ["Y", 0.8159, 0.03, 0.7977], ["O", 0.8307, 0.778, 0.9177], ["O", 0.8481, 0.1512, 0.9595], ["Y", 0.851, 0.027, 0.6697], ["O", 0.1757, 0.5357, 0.8886], ["O", 0.6544, 0.8315, 0.6439], ["Y", 0.8283, 0.3259, 0.6715], ["O", 0.4771, 0.0203, 0.6459], ["O", 0.8203, 0.1657, 0.6428], ["O", 0.842, 0.6803, 0.6473], ["O", 0.0195, 0.4989, 0.6475], ["O", 0.4857, 0.6919, 0.9026], ["Si", 0.5237, 0.6829, 0.6559], ["O", 0.3502, 0.8389, 0.6908], ["Y", 0.5503, 0.1051, 0.7938], ["O", 0.2169, 0.4105, 0.6821], ["O", 0.0164, 0.9003, 0.8638], ["O", 0.045, 0.0388, 0.6963], ["Y", 0.9181, 0.6912, 0.8894]]}, "structure_after_r2scan": {"lattice_angstrom": [[9.567, 5.524, 0.0], [-9.567, 5.524, 0.0], [0.0, 0.0, 46.38]], "sites_fractional": [["Ga", 0.0025, 0.5038, 0.608], ["Ga", 0.1736, 0.839, 0.6052], ["Ga", 0.9982, 0.9998, 0.6029], ["Ga", 0.1683, 0.3324, 0.5994], ["Ga", 0.3387, 0.6707, 0.6051], ["Ga", 0.3338, 0.1762, 0.6063], ["Ga", 0.5042, 0.5026, 0.6034], ["Ga", 0.6684, 0.8372, 0.6035], ["Ga", 0.499, 0.0077, 0.6069], ["Ga", 0.668, 0.3396, 0.6074], ["Ga", 0.8354, 0.6695, 0.608], ["Ga", 0.8304, 0.1678, 0.6037], ["N", 0.1708, 0.6691, 0.5926], ["N", 0.3342, 0.0083, 0.5916], ["N", 0.1644, 0.1662, 0.5894], ["N", 0.3346, 0.502, 0.591], ["N", 0.5003, 0.8401, 0.5915], ["N", 0.5036, 0.3375, 0.591], ["N", 0.6716, 0.6717, 0.5905], ["N", 0.8319, 0.0025, 0.5899], ["N", 0.6643, 0.1714, 0.5917], ["N", 0.8376, 0.5037, 0.5925], ["N", 0.0039, 0.8329, 0.5916], ["N", 0.0018, 0.3368, 0.5917], ["Ga", 0.1666, 0.6666, 0.5498], ["Ga", 0.3336, 0.0014, 0.5496], ["Ga", 0.1668, 0.1655, 0.548], ["Ga", 0.3347, 0.5014, 0.5483], ["Ga", 0.5002, 0.8352, 0.5494], ["Ga", 0.5011, 0.3334, 0.5493], ["Ga", 0.6688, 0.6678, 0.549], ["Ga", 0.8329, 0.0002, 0.5484], ["Ga", 0.6651, 0.1674, 0.5497], ["Ga", 0.8336, 0.5006, 0.5503], ["Ga", 1.0, 0.8318, 0.5495], ["Ga", 0.9991, 0.3343, 0.5489], ["N", 0.0, 0.5, 0.5352], ["N", 0.1667, 0.8333, 0.5352], ["N", 0.0, 0.0, 0.5352], ["N", 0.1667, 0.3333, 0.5352], ["N", 0.3333, 0.6667, 0.5352], ["N", 0.3333, 0.1667, 0.5352], ["N", 0.5, 0.5, 0.5352], ["N", 0.6667, 0.8333, 0.5352], ["N", 0.5, 0.0, 0.5352], ["N", 0.6667, 0.3333, 0.5352], ["N", 0.8333, 0.6667, 0.5352], ["N", 0.8333, 0.1667, 0.5352], ["Ga", 0.0, 0.5, 0.493], ["Ga", 0.1667, 0.8333, 0.493], ["Ga", 0.0, 0.0, 0.493], ["Ga", 0.1667, 0.3333, 0.493], ["Ga", 0.3333, 0.6667, 0.493], ["Ga", 0.3333, 0.1667, 0.493], ["Ga", 0.5, 0.5, 0.493], ["Ga", 0.6667, 0.8333, 0.493], ["Ga", 0.5, 0.0, 0.493], ["Ga", 0.6667, 0.3333, 0.493], ["Ga", 0.8333, 0.6667, 0.493], ["Ga", 0.8333, 0.1667, 0.493], ["N", 0.1667, 0.6667, 0.4792], ["N", 0.3333, 1.0, 0.4792], ["N", 0.1667, 0.1667, 0.4792], ["N", 0.3333, 0.5, 0.4792], ["N", 0.5, 0.8333, 0.4792], ["N", 0.5, 0.3333, 0.4792], ["N", 0.6667, 0.6667, 0.4792], ["N", 0.8333, 1.0, 0.4792], ["N", 0.6667, 0.1667, 0.4792], ["N", 0.8333, 0.5, 0.4792], ["N", 0.0, 0.8333, 0.4792], ["N", 1.0, 0.3333, 0.4792], ["Ga", 0.1667, 0.6667, 0.437], ["Ga", 0.3333, 1.0, 0.437], ["Ga", 0.1667, 0.1667, 0.437], ["Ga", 0.3333, 0.5, 0.437], ["Ga", 0.5, 0.8333, 0.437], ["Ga", 0.5, 0.3333, 0.437], ["Ga", 0.6667, 0.6667, 0.437], ["Ga", 0.8333, 1.0, 0.437], ["Ga", 0.6667, 0.1667, 0.437], ["Ga", 0.8333, 0.5, 0.437], ["Ga", 0.0, 0.8333, 0.437], ["Ga", 1.0, 0.3333, 0.437], ["N", 0.0, 0.5, 0.4232], ["N", 0.1667, 0.8333, 0.4232], ["N", 0.0, 0.0, 0.4232], ["N", 0.1667, 0.3333, 0.4232], ["N", 0.3333, 0.6667, 0.4232], ["N", 0.3333, 0.1667, 0.4232], ["N", 0.5, 0.5, 0.4232], ["N", 0.6667, 0.8333, 0.4232], ["N", 0.5, 0.0, 0.4232], ["N", 0.6667, 0.3333, 0.4232], ["N", 0.8333, 0.6667, 0.4232], ["N", 0.8333, 0.1667, 0.4232], ["Ga", 0.0, 0.5, 0.381], ["Ga", 0.1667, 0.8333, 0.381], ["Ga", 0.0, 0.0, 0.381], ["Ga", 0.1667, 0.3333, 0.381], ["Ga", 0.3333, 0.6667, 0.381], ["Ga", 0.3333, 0.1667, 0.381], ["Ga", 0.5, 0.5, 0.381], ["Ga", 0.6667, 0.8333, 0.381], ["Ga", 0.5, 0.0, 0.381], ["Ga", 0.6667, 0.3333, 0.381], ["Ga", 0.8333, 0.6667, 0.381], ["Ga", 0.8333, 0.1667, 0.381], ["N", 0.1667, 0.6667, 0.3672], ["N", 0.3333, 1.0, 0.3672], ["N", 0.1667, 0.1667, 0.3672], ["N", 0.3333, 0.5, 0.3672], ["N", 0.5, 0.8333, 0.3672], ["N", 0.5, 0.3333, 0.3672], ["N", 0.6667, 0.6667, 0.3672], ["N", 0.8333, 1.0, 0.3672], ["N", 0.6667, 0.1667, 0.3672], ["N", 0.8333, 0.5, 0.3672], ["N", 0.0, 0.8333, 0.3672], ["N", 1.0, 0.3333, 0.3672], ["H", 0.3333, 1.0, 0.3452], ["H", 0.1667, 0.1667, 0.3452], ["H", 0.3333, 0.5, 0.3452], ["H", 0.5, 0.8333, 0.3452], ["H", 0.6667, 0.6667, 0.3452], ["H", 0.6667, 0.1667, 0.3452], ["H", 0.8333, 0.5, 0.3452], ["H", 0.0, 0.8333, 0.3452], ["H", 1.0, 0.3333, 0.3452], ["Ga", 0.9971, 0.4941, 0.9989], ["Ga", 0.166, 0.8262, 0.0011], ["Ga", 0.9998, 0.9961, 0.9992], ["Ga", 0.1656, 0.332, 0.0067], ["Ga", 0.3326, 0.6705, 0.9956], ["Ga", 0.3326, 0.1623, 0.0024], ["Ga", 0.4991, 0.495, 0.0009], ["Ga", 0.6634, 0.8324, 0.9953], ["Ga", 0.498, 0.9989, 0.9957], ["Ga", 0.663, 0.3285, 0.0002], ["Ga", 0.8338, 0.6659, 0.007], ["Ga", 0.8338, 0.1591, 0.9981], ["N", 0.1641, 0.6579, 0.014], ["N", 0.3326, 0.9962, 0.0141], ["N", 0.1659, 0.1647, 0.0145], ["N", 0.3344, 0.5016, 0.0126], ["N", 0.4997, 0.8326, 0.0119], ["N", 0.4993, 0.3304, 0.0153], ["N", 0.6646, 0.6656, 0.0128], ["N", 0.8313, 0.9923, 0.013], ["N", 0.668, 0.1646, 0.0125], ["N", 0.83, 0.4961, 0.0138], ["N", 0.0003, 0.8315, 0.0151], ["N", 0.9972, 0.3282, 0.0142], ["Ga", 0.1671, 0.6652, 0.0554], ["Ga", 0.3346, 0.999, 0.0557], ["Ga", 0.1664, 0.1651, 0.0568], ["Ga", 0.3346, 0.5029, 0.0558], ["Ga", 0.5, 0.8339, 0.0541], ["Ga", 0.5004, 0.3329, 0.0566], ["Ga", 0.6653, 0.6682, 0.056], ["Ga", 0.8321, 0.9984, 0.0548], ["Ga", 0.6661, 0.1649, 0.0548], ["Ga", 0.8329, 0.4979, 0.0564], ["Ga", 0.0018, 0.8348, 0.0569], ["Ga", 0.9975, 0.3323, 0.0563], ["N", 0.0, 0.5, 0.0698], ["N", 0.1667, 0.8333, 0.0698], ["N", 0.0, 0.0, 0.0698], ["N", 0.1667, 0.3333, 0.0698], ["N", 0.3333, 0.6667, 0.0698], ["N", 0.3333, 0.1667, 0.0698], ["N", 0.5, 0.5, 0.0698], ["N", 0.6667, 0.8333, 0.0698], ["N", 0.5, 0.0, 0.0698], ["N", 0.6667, 0.3333, 0.0698], ["N", 0.8333, 0.6667, 0.0698], ["N", 0.8333, 0.1667, 0.0698], ["Ga", 0.0, 0.5, 0.112], ["Ga", 0.1667, 0.8333, 0.112], ["Ga", 0.0, 0.0, 0.112], ["Ga", 0.1667, 0.3333, 0.112], ["Ga", 0.3333, 0.6667, 0.112], ["Ga", 0.3333, 0.1667, 0.112], ["Ga", 0.5, 0.5, 0.112], ["Ga", 0.6667, 0.8333, 0.112], ["Ga", 0.5, 0.0, 0.112], ["Ga", 0.6667, 0.3333, 0.112], ["Ga", 0.8333, 0.6667, 0.112], ["Ga", 0.8333, 0.1667, 0.112], ["N", 0.1667, 0.6667, 0.1258], ["N", 0.3333, 1.0, 0.1258], ["N", 0.1667, 0.1667, 0.1258], ["N", 0.3333, 0.5, 0.1258], ["N", 0.5, 0.8333, 0.1258], ["N", 0.5, 0.3333, 0.1258], ["N", 0.6667, 0.6667, 0.1258], ["N", 0.8333, 1.0, 0.1258], ["N", 0.6667, 0.1667, 0.1258], ["N", 0.8333, 0.5, 0.1258], ["N", 0.0, 0.8333, 0.1258], ["N", 1.0, 0.3333, 0.1258], ["Ga", 0.1667, 0.6667, 0.168], ["Ga", 0.3333, 1.0, 0.168], ["Ga", 0.1667, 0.1667, 0.168], ["Ga", 0.3333, 0.5, 0.168], ["Ga", 0.5, 0.8333, 0.168], ["Ga", 0.5, 0.3333, 0.168], ["Ga", 0.6667, 0.6667, 0.168], ["Ga", 0.8333, 1.0, 0.168], ["Ga", 0.6667, 0.1667, 0.168], ["Ga", 0.8333, 0.5, 0.168], ["Ga", 0.0, 0.8333, 0.168], ["Ga", 1.0, 0.3333, 0.168], ["N", 0.0, 0.5, 0.1818], ["N", 0.1667, 0.8333, 0.1818], ["N", 0.0, 0.0, 0.1818], ["N", 0.1667, 0.3333, 0.1818], ["N", 0.3333, 0.6667, 0.1818], ["N", 0.3333, 0.1667, 0.1818], ["N", 0.5, 0.5, 0.1818], ["N", 0.6667, 0.8333, 0.1818], ["N", 0.5, 0.0, 0.1818], ["N", 0.6667, 0.3333, 0.1818], ["N", 0.8333, 0.6667, 0.1818], ["N", 0.8333, 0.1667, 0.1818], ["Ga", 0.0, 0.5, 0.224], ["Ga", 0.1667, 0.8333, 0.224], ["Ga", 0.0, 0.0, 0.224], ["Ga", 0.1667, 0.3333, 0.224], ["Ga", 0.3333, 0.6667, 0.224], ["Ga", 0.3333, 0.1667, 0.224], ["Ga", 0.5, 0.5, 0.224], ["Ga", 0.6667, 0.8333, 0.224], ["Ga", 0.5, 0.0, 0.224], ["Ga", 0.6667, 0.3333, 0.224], ["Ga", 0.8333, 0.6667, 0.224], ["Ga", 0.8333, 0.1667, 0.224], ["N", 0.1667, 0.6667, 0.2378], ["N", 0.3333, 1.0, 0.2378], ["N", 0.1667, 0.1667, 0.2378], ["N", 0.3333, 0.5, 0.2378], ["N", 0.5, 0.8333, 0.2378], ["N", 0.5, 0.3333, 0.2378], ["N", 0.6667, 0.6667, 0.2378], ["N", 0.8333, 1.0, 0.2378], ["N", 0.6667, 0.1667, 0.2378], ["N", 0.8333, 0.5, 0.2378], ["N", 0.0, 0.8333, 0.2378], ["N", 1.0, 0.3333, 0.2378], ["H", 0.3333, 1.0, 0.2598], ["H", 0.1667, 0.1667, 0.2598], ["H", 0.3333, 0.5, 0.2598], ["H", 0.5, 0.8333, 0.2598], ["H", 0.6667, 0.6667, 0.2598], ["H", 0.6667, 0.1667, 0.2598], ["H", 0.8333, 0.5, 0.2598], ["H", 0.0, 0.8333, 0.2598], ["H", 1.0, 0.3333, 0.2598], ["O", 0.9346, 0.6331, 0.8114], ["Y", 0.8573, 0.3719, 0.7454], ["Y", 0.0198, 0.8575, 0.6706], ["O", 0.9435, 0.2737, 0.8992], ["O", 0.2375, 0.8396, 0.8358], ["Y", 0.5057, 0.3591, 0.757], ["O", 0.7941, 0.1348, 0.7546], ["O", 0.4151, 0.8745, 0.8781], ["O", 0.3289, 0.3222, 0.7841], ["O", 0.7737, 0.7125, 0.8442], ["Y", 0.2813, 0.2376, 0.685], ["O", 0.2461, 0.5655, 0.8178], ["Y", 0.1903, 0.1027, 0.7963], ["O", 0.7953, 0.8817, 0.7624], ["O", 0.3485, 0.1804, 0.9626], ["O", 0.5228, 0.545, 0.642], ["O", 0.6753, 0.3153, 0.7752], ["O", 0.5492, 0.6608, 0.6888], ["Y", 0.6011, 0.6197, 0.9226], ["O", 0.9318, 0.3908, 0.8526], ["O", 0.2908, 0.0314, 0.6879], ["O", 0.2851, 0.027, 0.8813], ["O", 0.071, 0.7289, 0.7012], ["O", 0.0872, 0.9457, 0.7567], ["O", 0.4639, 0.0901, 0.8413], ["Y", 0.2632, 0.9395, 0.7352], ["O", 0.6925, 0.1928, 0.7103], ["Y", 0.6534, 0.5126, 0.6767], ["O", 0.1507, 0.8078, 0.963], ["Y", 0.1886, 0.6201, 0.6785], ["Si", 0.6319, 0.5595, 0.8503], ["Y", 0.1426, 0.671, 0.8027], ["Si", 0.6805, 0.0621, 0.728], ["O", 0.6601, 0.5818, 0.7601], ["O", 0.521, 0.9672, 0.7421], ["O", 0.199, 0.1469, 0.8448], ["O", 0.4806, 0.3648, 0.7083], ["O", 0.9488, 0.9156, 0.8097], ["Si", 0.1484, 0.0494, 0.8724], ["O", 0.3165, 0.2307, 0.6416], ["O", 0.8177, 0.9773, 0.847], ["O", 0.6598, 0.8184, 0.9558], ["Y", 0.3586, 0.6442, 0.8606], ["O", 0.4655, 0.3216, 0.9157], ["Si", 0.0956, 0.3502, 0.707], ["Y", 0.1825, 0.3968, 0.783], ["O", 0.4449, 0.6912, 0.753], ["O", 0.5029, 0.4659, 0.9617], ["O", 0.1462, 0.2961, 0.7344], ["O", 0.107, 0.7872, 0.9086], ["Y", 0.9737, 0.0606, 0.739], ["O", 0.6365, 0.4275, 0.835], ["O", 0.9813, 0.9916, 0.6413], ["Y", 0.1299, 0.6337, 0.9337], ["Y", 0.8711, 0.735, 0.7779], ["Y", 0.5112, 0.8709, 0.9251], ["O", 0.9667, 0.4659, 0.9607], ["O", 0.3706, 0.6682, 0.6454], ["Y", 0.1862, 0.9779, 0.9346], ["O", 0.9255, 0.4968, 0.9043], ["O", 0.939, 0.6176, 0.7495], ["O", 0.6769, 0.3638, 0.6468], ["Si", 0.4504, 0.8277, 0.7651], ["O", 0.9954, 0.436, 0.7831], ["O", 0.9449, 0.2233, 0.6961], ["O", 0.8309, 0.7192, 0.7073], ["O", 0.0972, 0.0755, 0.9032], ["O", 0.034, 0.1676, 0.7858], ["O", 0.6594, 0.5303, 0.884], ["O", 0.3752, 0.1083, 0.7681], ["O", 0.3252, 0.6755, 0.9567], ["Y", 0.7915, 0.2768, 0.9322], ["O", 0.634, 0.3244, 0.9598], ["Si", 0.3417, 0.9423, 0.6675], ["O", 0.0279, 0.996, 0.9611], ["O", 0.4953, 0.0071, 0.9571], ["Si", 0.4863, 0.3166, 0.9492], ["Si", 0.3479, 0.948, 0.8586], ["O", 0.7133, 0.0148, 0.9072], ["Y", 0.8745, 0.9918, 0.9291], ["O", 0.0629, 0.4744, 0.7151], ["Si", 0.9173, 0.6392, 0.716], ["Y", 0.6366, 0.7271, 0.7325], ["Y", 0.5195, 0.276, 0.8735], ["Si", 0.8848, 0.8796, 0.8414], ["O", 0.4928, 0.5643, 0.8461], ["O", 0.8182, 0.4809, 0.7031], ["O", 0.7377, 0.1665, 0.8194], ["Y", 0.7678, 0.1391, 0.8671], ["O", 0.6622, 0.2307, 0.8916], ["O", 0.2926, 0.806, 0.7681], ["O", 0.5476, 0.9033, 0.7933], ["O", 0.7229, 0.9579, 0.7114], ["O", 0.1976, 0.8441, 0.6462], ["Y", 0.821, 0.4071, 0.8148], ["Si", 0.0003, 0.4273, 0.8843], ["Y", 0.8084, 0.0299, 0.7976], ["O", 0.8219, 0.7732, 0.9158], ["O", 0.8486, 0.1494, 0.9596], ["Y", 0.8453, 0.0241, 0.6699], ["O", 0.1657, 0.5369, 0.888], ["O", 0.6505, 0.8293, 0.6439], ["Y", 0.8232, 0.3232, 0.6714], ["O", 0.473, 0.02, 0.646], ["O", 0.8171, 0.1639, 0.6427], ["O", 0.8408, 0.6797, 0.6473], ["O", 0.0154, 0.4973, 0.6475], ["O", 0.4783, 0.682, 0.9019], ["Si", 0.5195, 0.6808, 0.6561], ["O", 0.3473, 0.8356, 0.6905], ["Y", 0.5388, 0.101, 0.7956], ["O", 0.2125, 0.4091, 0.6819], ["O", 0.0091, 0.8959, 0.8631], ["O", 0.0389, 0.0359, 0.6962], ["Y", 0.9092, 0.6849, 0.888]]}, "definitions": "The barrier for holes is the channel's valence edge less the insulator's, and that for electrons is the insulator's conduction edge less the channel's. By our own rule, the glass's valence edge passes over one filled level for every 20 anions, which in oxides usually puts it 0.2 to 0.7 eV under the highest, and with nitrogen can put it further. Its conduction edge passes over up to as many empty levels that are spread over fewer than ten atoms.", "run_times": ["r²SCAN and HSE06 on the channel's crystal (4 atoms): 11 s on 16 vCPUs (Intel Xeon).", "melt, quench and vibrations of the glass with PET-MAD, 6 runs (106 atoms): 1,943 to 2,225 s each on 4 vCPUs (AMD EPYC).", "r²SCAN relaxation of the glass in the DFT code, 6 runs (106 atoms): 108 to 1,017 s each on 16 vCPUs (AMD EPYC, Intel Xeon).", "levels of the glass in the DFT code, once with HSE06 and twice with dielectric-dependent PBE0, 6 runs (106 atoms): 289 to 596 s each on 16 vCPUs (AMD EPYC, Intel Xeon).", "melt and quench of the insulator on the channel with PET-MAD, 10 runs (283 atoms): 672 to 2,338 s each on 16 vCPUs (AMD EPYC, Intel Xeon).", "r²SCAN relaxation of the stack in the DFT code, 10 runs (373 atoms): 312 to 608 s each on 16 vCPUs (AMD EPYC, Intel Xeon)."]}